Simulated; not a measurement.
{"formula": "RbYbO2", "space_group": "R-3m", "property": "band gap", "method": {"name": "HSE06, without phonons or spin–orbit coupling", "program": "dft", "known_error": "We have no test on such magnets, and in our tests on 44 magnetic insulators of 3d metals HSE06 missed the measured gap by 0.7 eV on average."}, "notes": ["The least direct gap is taken within one spin.", "HSE06's band edges were sought on its k-mesh, at points where the ground state's bands lie at or near their edges, and where its own levels pointed to a narrower gap. So a place that symmetry doesn't fix is usually taken from those bands, and is only rough.", "Spin–orbit coupling, which is left out, splits a partly filled f shell, and may change this gap markedly.", "Coordinates of k are in the reciprocal axes of the conventional cell.", "The remaining notes are on the crystal's structure and ground state.", "r²SCAN binds trivalent Yb too weakly, by about 0.6 eV for each Yb atom beyond its usual error, and divalent YbCl₂ by 0.4, in our tests against measurement. It also puts Yb's filled 4f levels too high, which narrows the gap of a compound of divalent Yb or closes it.", "r²SCAN can choose the wrong magnetic order, or give one to a crystal that really has none."], "caution": "The crystal's structure or ground state is in some doubt; see the notes after the results.", "structure": {"cell": {"a": 3.426, "c": 19.375}, "sites": [["Rb", "3a", 0, 0, 0], ["Yb", "3b", 0, 0, 0.5], ["O", "6c", 0, 0, 0.2244]], "relaxed_in": "r²SCAN", "starting_structure": "a measured one from the Crystallography Open Database"}, "values": {"band_gap_eV": 4.59, "gap_type": "indirect", "valence_top_at": "Γ", "conduction_bottom_at": "zone-boundary point k = (0.5, 0, 0.5)", "least_direct_gap_eV": 4.9, "least_direct_gap_at": "near k = (0, 0, 1)", "band_gap_with_spin_orbit_eV": null}, "ground_state": {"method": "r²SCAN", "program": "dft", "energy_above_hull_meV_per_atom": 0, "band_gap_eV": 0.62, "band_gap_with_spin_orbit_eV": 0.39, "magnetic_order": "ferromagnetic", "kind_of_order_is_decided_in_this_method": false}, "notes_on_the_results": {"notes": ["Both edges belong to the minority spin.", "HSE06 with spin–orbit coupling isn't set up here for magnets. The change that the coupling makes in r²SCAN would leave a gap of 4.37 eV, but what it does to this partly filled shell there needn't hold in HSE06.", "The remaining notes are on the crystal's structure and ground state.", "The magnetic order is undecided, since the lowest states are too close to rank with confidence."]}, "run_times": {"this_property": ["HSE06 single point with band energies (4 atoms, 108 k-points, bands at 3 k-points, spin-polarised): 31 s on 16 vCPUs (AMD EPYC)."]}}